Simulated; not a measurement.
{"material": "PbZr₀.₂₅Hf₀.₇₅O₃/PbHf₀.₇₅Sn₀.₂₅O₃ on BiScO₃(001)", "family": "junctions of perovskite oxides", "design": {"substrate": "BiScO3", "face": "001", "first": "PbZr0.25Hf0.75O3", "second": "PbHf0.75Sn0.25O3"}, "junction": "PbZr₀.₂₅Hf₀.₇₅O₃/PbHf₀.₇₅Sn₀.₂₅O₃ on BiScO₃(001)", "structure": "perovskite", "substrate": "BiScO₃", "face": "(001)", "method": {"program": "dft", "version": "0.2.0 for most permittivities and relaxations of superlattices", "settings": "PAW at 520 eV. Each layer is relaxed in r²SCAN as a strained bulk crystal. Its band edges are those of a dielectric-dependent hybrid, which is PBE0 with its share of exact exchange set once to the inverse of the layer's electronic permittivity in r²SCAN. r²SCAN adds the shifts from a finer k-mesh and from spin–orbit coupling. The potentials at the atoms of an r²SCAN superlattice line up the two layers, whose middles are held while the interfaces relax, and the barriers are the mean of its two interfaces'."}, "check_against_measurements": {"summary": "The barrier for holes was compared with five measured junctions (Schafranek et al., 2011; Treske et al., 2015; Baniecki et al., 2017; Kim et al., 2019; Hoffmann et al., 2026), which are too few for a verdict. Two of the five are photoemission values that their authors think 0.3 and 0.4 eV too small, and two more junctions were left out since laboratories disagree. Its mean error was 0.58 eV in a value, more than the measured values' mean size of 0.34 eV, and 0.43 eV in a change between two junctions, which beats predicting no change (0.73 eV) only through one of the five. Two barriers calculated as 1.1 eV were measured as 0.16 and 0.30 eV, and one calculated as −0.54 eV as 0.15 eV. HSE06, which hadn't been chosen beforehand, did better on the same five, with 0.37 eV in a value and 0.16 eV in a change. The barrier for electrons did worse than predicting no change, with a mean error of 1.2 eV on six junctions, whose values were derived from valence offsets and gaps, or from tunnelling fits that their authors call underestimates (Kim et al., 2017 and 2019; Cho et al., 2021). Alloys and the gaps are unchecked.", "properties": {"barrier for holes": {"bar": "missed, with too few cases, an error in a change of 0.43 eV, against a bar of 0.35 and 0.73 for predicting no change, and an error in a value of 0.58 eV, against a bar of 0.17", "least_change_taken_as_resolved": "0.75 eV"}}, "failed": {"barrier for electrons": "an error in a change of 0.83 eV, against a bar of 0.13 and 0.27 for predicting no change"}}, "warnings": "An alloy is one small ordered cell, the interfaces are undoped, and the atoms don't vibrate. Whether a layer could be grown, or would relax its strain, separate or take another structure, is untested. Each bulk layer keeps a centre of inversion, so a ferroelectric is calculated unpolarised. The superlattice's free planes can polarise. In five junctions with a titanate, barring their moves in the plane changed the r²SCAN line-up by up to 0.05 eV. Relaxed in the DFT code's r²SCAN, eleven alloys' lattice constants lay from 0.1% below to 0.8% above the interpolated ones, so an alloy's strains can be out by that much. Two B cations in equal amounts are in rock-salt order, whose gap may be far from a random alloy's. The layers share an AO plane at one interface and a BO₂ plane at the other, and the barriers are the mean of the two. Those planes leave no charge even where the cations' valences differ, so any electron gas is left out.", "definitions": "The barrier for electrons is the second layer's conduction edge less the first's, and that for holes is the first's valence edge less the second's. Of the four methods, the last is the result, and the only one that the check against measurements speaks of. The substrate only sets the lattice in the plane. Strain is positive under tension, against a lattice that in an alloy is interpolated linearly between calculated ones.", "barriers_from_the_first_layer_into_the_second_eV": {"r²SCAN": {"electrons": 0.062, "holes": 0.057}, "HSE06": {"electrons": 0.061, "holes": 0.081}, "dielectric-dependent hybrid": {"electrons": 0.071, "holes": 0.086}, "that hybrid with spin–orbit coupling": {"electrons": 0.066, "holes": 0.087}}, "calculated_alignment": "between straddling and staggered, as one barrier is under 0.1 eV", "layers": [{"material": "PbZr₀.₂₅Hf₀.₇₅O₃", "is_an_ordered_model_of_an_alloy": true, "strains_along_the_cell_vectors_in_the_plane_percent": [-2.15, -2.15], "principal_strains_in_the_plane_percent": [-2.15, -2.15], "strain_along_the_growth_percent": 2.2, "mean_bonds_A": {"Zr–O": 2.091, "Hf–O": 2.078}, "mean_B_O_B_angles_degrees": {"in the plane": 155.3, "across the plane": 166.0}, "electronic_permittivity_r2scan": 5.84, "share_of_exact_exchange": 0.171, "orbitals_of_the_edges_r2scan": {"valence": {"O 2p": 0.753, "Pb 6s": 0.234, "Pb 6p": 0.007}, "conduction": {"O 2s": 0.143, "O 2p": 0.035, "Zr 4d": 0.012, "Hf 5s": 0.007, "Hf 5d": 0.034, "Pb 6p": 0.763}}, "gap_eV": {"r²SCAN": 2.567, "HSE06": 3.115, "dielectric-dependent hybrid": 3.259, "that hybrid with spin–orbit coupling": 2.939}, "structure_before_relaxing_A": {"symbols": ["O", "O", "O", "O", "O", "O", "O", "O", "O", "O", "O", "O", "Zr", "Hf", "Hf", "Hf", "Pb", "Pb", "Pb", "Pb"], "cell": [[5.697, 0.0, 0.0], [0.0, 5.697, 0.0], [0.0, 0.0, 8.340915]], "positions": [[1.281825, 1.566675, -0.208537], [4.130325, 1.281825, 0.208537], [1.566675, 4.415175, -0.208537], [4.415175, 4.130325, 0.208537], [0.284831, 0.0, 2.085229], [2.563669, 2.8485, 2.085229], [1.566675, 1.281825, 4.378994], [4.415175, 1.566675, 3.961921], [1.281825, 4.130325, 4.378994], [4.130325, 4.415175, 3.961921], [-0.284831, 0.0, 6.255686], [3.133331, 2.8485, 6.255686], [0.0, 0.0, 0.0], [2.8485, 2.8485, 0.0], [0.0, 0.0, 4.170458], [2.8485, 2.8485, 4.170458], [2.8485, 0.0, 2.085229], [0.0, 2.8485, 2.085229], [2.8485, 0.0, 6.255686], [0.0, 2.8485, 6.255686]]}, "structure_after_relaxing_A": {"symbols": ["O", "O", "O", "O", "O", "O", "O", "O", "O", "O", "O", "O", "Zr", "Hf", "Hf", "Hf", "Pb", "Pb", "Pb", "Pb"], "cell": [[5.697, 0.0, 0.0], [0.0, 5.697, 0.0], [-0.036696, -0.043846, 8.413844]], "positions": [[1.078333, 1.699951, 8.409669], [3.96956, 1.131045, 0.194573], [1.690744, 4.522109, 8.219271], [4.581972, 3.953204, 0.004175], [0.176096, -0.197101, 2.113506], [2.657403, 3.016601, 2.10316], [1.699145, 1.109869, 4.208544], [4.530472, 1.679374, 4.009746], [1.129832, 3.973781, 4.404098], [3.961159, 4.543286, 4.205299], [5.484208, 0.153256, 6.300338], [3.002902, 2.636554, 6.310683], [-0.0, 0.0, -0.0], [2.8485, 2.8485, 0.0], [-0.018348, -0.021923, 4.206922], [2.830152, 2.826577, 4.206922], [2.785629, -0.065792, 2.139934], [0.046115, 2.894525, 2.078977], [2.874675, 0.021946, 6.27391], [-0.082811, 2.75863, 6.334867]]}}, {"material": "PbHf₀.₇₅Sn₀.₂₅O₃", "is_an_ordered_model_of_an_alloy": true, "strains_along_the_cell_vectors_in_the_plane_percent": [-1.78, -1.78], "principal_strains_in_the_plane_percent": [-1.78, -1.78], "strain_along_the_growth_percent": 1.86, "mean_bonds_A": {"Hf–O": 2.076, "Sn–O": 2.058}, "mean_B_O_B_angles_degrees": {"in the plane": 157.4, "across the plane": 165.9}, "electronic_permittivity_r2scan": 5.7, "share_of_exact_exchange": 0.175, "orbitals_of_the_edges_r2scan": {"valence": {"O 2p": 0.744, "Pb 6s": 0.242, "Pb 6p": 0.007}, "conduction": {"O 2s": 0.15, "O 2p": 0.042, "Hf 5s": 0.007, "Hf 5d": 0.04, "Pb 6p": 0.758}}, "gap_eV": {"r²SCAN": 2.686, "HSE06": 3.257, "dielectric-dependent hybrid": 3.416, "that hybrid with spin–orbit coupling": 3.091}, "structure_before_relaxing_A": {"symbols": ["O", "O", "O", "O", "O", "O", "O", "O", "O", "O", "O", "O", "Hf", "Hf", "Hf", "Sn", "Pb", "Pb", "Pb", "Pb"], "cell": [[5.697, 0.0, 0.0], [0.0, 5.697, 0.0], [0.0, 0.0, 8.290655]], "positions": [[1.281825, 1.566675, -0.207277], [4.130325, 1.281825, 0.207277], [1.566675, 4.415175, -0.207277], [4.415175, 4.130325, 0.207277], [0.284835, 0.0, 2.072664], [2.563665, 2.8485, 2.072664], [1.566675, 1.281825, 4.352605], [4.415175, 1.566675, 3.93805], [1.281825, 4.130325, 4.352605], [4.130325, 4.415175, 3.93805], [-0.284835, 0.0, 6.217991], [3.133335, 2.8485, 6.217991], [0.0, 0.0, 0.0], [2.8485, 2.8485, 0.0], [0.0, 0.0, 4.145327], [2.8485, 2.8485, 4.145327], [2.8485, 0.0, 2.072664], [0.0, 2.8485, 2.072664], [2.8485, 0.0, 6.217991], [0.0, 2.8485, 6.217991]]}, "structure_after_relaxing_A": {"symbols": ["O", "O", "O", "O", "O", "O", "O", "O", "O", "O", "O", "O", "Hf", "Hf", "Hf", "Sn", "Pb", "Pb", "Pb", "Pb"], "cell": [[5.697, 0.0, 0.0], [0.0, 5.697, 0.0], [-0.036795, -0.035995, 8.354675]], "positions": [[1.079756, 1.696558, 8.352619], [3.980747, 1.13344, 0.190048], [1.679457, 4.527566, 8.164627], [4.580449, 3.964447, 0.002055], [0.166891, -0.184511, 2.087275], [2.647924, 3.026739, 2.090946], [1.65831, 1.170245, 4.176651], [4.473179, 1.639305, 3.974291], [1.187026, 4.0217, 4.380384], [4.001895, 4.49076, 4.178024], [5.493313, 0.148516, 6.2674], [3.01228, 2.634266, 6.263728], [0.0, 0.0, 0.0], [2.8485, 2.8485, 0.0], [-0.018398, -0.017997, 4.177337], [2.830102, 2.830503, 4.177337], [2.792592, -0.059246, 2.129538], [0.049302, 2.891258, 2.066585], [2.867613, 0.023252, 6.225137], [-0.086097, 2.769748, 6.28809]]}}], "superlattice": {"thicknesses_A": {"PbHf₀.₇₅Sn₀.₂₅O₃": 23.0, "PbZr₀.₂₅Hf₀.₇₅O₃": 27.3}, "atoms_held": [1, 3, 6, 8, 11, 14, 17, 20, 23, 26, 29, 31, 34, 36, 39, 42, 45, 48, 51, 53, 56, 59, 63, 66, 70, 73, 76, 79, 82, 85, 89, 92, 95, 98, 102, 105, 108, 111, 115, 118], "structure_before_relaxing_A": {"symbols": ["O", "O", "O", "O", "O", "O", "O", "O", "O", "O", "O", "O", "O", "O", "O", "O", "O", "O", "O", "O", "O", "O", "O", "O", "O", "O", "O", "O", "O", "O", "O", "O", "O", "Hf", "Hf", "Hf", "Hf", "Hf", "Hf", "Hf", "Hf", "Sn", "Sn", "Sn", "Pb", "Pb", "Pb", "Pb", "Pb", "Pb", "Pb", "Pb", "Pb", "Pb", "Pb", "O", "O", "O", "O", "O", "O", "O", "O", "O", "O", "O", "O", "O", "O", "O", "O", "O", "O", "O", "O", "O", "O", "O", "O", "O", "O", "O", "O", "O", "O", "O", "O", "O", "O", "O", "O", "O", "O", "O", "Zr", "Zr", "Zr", "Hf", "Hf", "Hf", "Hf", "Hf", "Hf", "Hf", "Hf", "Hf", "Hf", "Pb", "Pb", "Pb", "Pb", "Pb", "Pb", "Pb", "Pb", "Pb", "Pb", "Pb", "Pb", "Pb"], "cell": [[5.697, 0.0, 0.0], [0.0, 5.697, 0.0], [-0.220448, -0.241486, 50.320349]], "positions": [[0.896103, 1.491067, 50.318293], [1.079756, 1.696558, 8.352619], [1.042961, 1.660563, 16.707294], [3.943952, 1.097445, 8.544723], [3.907157, 1.06145, 16.899398], [1.495804, 4.322075, 50.130301], [1.679457, 4.527566, 8.164627], [1.642662, 4.491571, 16.519302], [4.543654, 3.928452, 8.35673], [4.506859, 3.892457, 16.711405], [0.166891, 5.512489, 2.087275], [0.130096, 5.476494, 10.44195], [0.093301, 5.440499, 18.796625], [2.647924, 3.026739, 2.090946], [2.611129, 2.990744, 10.445621], [2.574334, 2.954749, 18.800296], [1.65831, 1.170245, 4.176651], [1.621515, 1.13425, 12.531326], [1.58472, 1.098255, 20.886001], [4.473179, 1.639305, 3.974291], [4.436384, 1.60331, 12.328966], [4.399589, 1.567315, 20.683641], [1.187026, 4.0217, 4.380384], [1.150231, 3.985705, 12.735059], [1.113436, 3.94971, 21.089734], [4.001895, 4.49076, 4.178024], [3.9651, 4.454765, 12.532699], [3.928305, 4.41877, 20.887374], [5.493313, 0.148516, 6.2674], [5.456518, 0.112521, 14.622075], [3.01228, 2.634266, 6.263728], [2.975485, 2.598271, 14.618403], [2.93869, 2.562276, 22.973078], [0.0, -0.0, 0.0], [5.660205, -0.035995, 8.354675], [5.62341, -0.07199, 16.70935], [2.811705, 2.812505, 8.354675], [2.77491, 2.77651, 16.70935], [5.678602, -0.017997, 4.177337], [5.641807, -0.053992, 12.532012], [5.605012, -0.089987, 20.886687], [2.830102, 2.830503, 4.177337], [2.793307, 2.794508, 12.532012], [2.756512, 2.758513, 20.886687], [2.792592, 5.637754, 2.129538], [2.755797, 5.601759, 10.484213], [2.719002, 5.565764, 18.838888], [0.049302, 2.891258, 2.066585], [0.012507, 2.855263, 10.42126], [-0.024288, 2.819268, 18.775935], [2.867613, 0.023252, 6.225137], [2.830818, -0.012743, 14.579812], [5.610903, 2.769748, 6.28809], [5.574108, 2.733753, 14.642765], [5.537313, 2.697758, 22.99744], [1.004669, 1.633849, 25.074642], [0.967973, 1.590003, 33.488486], [0.931277, 1.546157, 41.90233], [3.8592, 1.021097, 25.27339], [3.822504, 0.977251, 33.687234], [3.785808, 0.933405, 42.101078], [3.96956, 1.131045, 0.194573], [1.61708, 4.456007, 24.884244], [1.580384, 4.412161, 33.298088], [1.543688, 4.368315, 41.711932], [4.471612, 3.843256, 25.082992], [4.434916, 3.79941, 33.496836], [4.39822, 3.755564, 41.91068], [4.581972, 3.953204, 0.004175], [0.065736, 5.389951, 27.192323], [0.02904, 5.346105, 35.606167], [-0.007656, 5.302259, 44.020011], [2.547043, 2.906653, 27.181977], [2.510347, 2.862807, 35.595821], [2.473651, 2.818961, 44.009665], [1.588785, 0.999921, 29.287361], [1.552089, 0.956075, 37.701205], [1.515393, 0.912229, 46.115049], [4.420112, 1.569426, 29.088563], [4.383416, 1.52558, 37.502407], [4.34672, 1.481734, 45.916251], [1.019472, 3.863833, 29.482915], [0.982776, 3.819987, 37.896759], [0.94608, 3.776141, 46.310603], [3.850799, 4.433338, 29.284116], [3.814103, 4.389492, 37.69796], [3.777407, 4.345646, 46.111804], [5.410544, 0.087154, 22.965311], [5.373848, 0.043308, 31.379155], [5.337152, -0.000538, 39.792999], [5.300456, -0.044384, 48.206843], [2.892542, 2.526606, 31.3895], [2.855846, 2.48276, 39.803344], [2.81915, 2.438914, 48.217188], [5.58664, -0.109948, 25.078817], [5.549944, -0.153794, 33.492661], [5.513248, -0.19764, 41.906505], [2.73814, 2.738552, 25.078817], [2.701444, 2.694706, 33.492661], [2.664748, 2.65086, 41.906505], [2.8485, 2.8485, 0.0], [5.568292, -0.131871, 29.285739], [5.531596, -0.175717, 37.699583], [5.4949, -0.219563, 46.113427], [2.719792, 2.716629, 29.285739], [2.683096, 2.672783, 37.699583], [2.6464, 2.628937, 46.113427], [2.675269, 5.52126, 27.218751], [2.638573, 5.477414, 35.632595], [2.601877, 5.433568, 44.046439], [-0.064245, 2.784577, 27.157794], [-0.100941, 2.740731, 35.571638], [-0.137637, 2.696885, 43.985482], [2.801011, -0.044156, 22.938883], [2.764315, -0.088002, 31.352727], [2.727619, -0.131848, 39.766571], [2.690923, -0.175694, 48.180415], [5.503829, 2.648682, 31.413684], [5.467133, 2.604836, 39.827528], [5.430437, 2.56099, 48.241372]]}, "structure_after_relaxing_A": {"symbols": ["O", "O", "O", "O", "O", "O", "O", "O", "O", "O", "O", "O", "O", "O", "O", "O", "O", "O", "O", "O", "O", "O", "O", "O", "O", "O", "O", "O", "O", "O", "O", "O", "O", "Hf", "Hf", "Hf", "Hf", "Hf", "Hf", "Hf", "Hf", "Sn", "Sn", "Sn", "Pb", "Pb", "Pb", "Pb", "Pb", "Pb", "Pb", "Pb", "Pb", "Pb", "Pb", "O", "O", "O", "O", "O", "O", "O", "O", "O", "O", "O", "O", "O", "O", "O", "O", "O", "O", "O", "O", "O", "O", "O", "O", "O", "O", "O", "O", "O", "O", "O", "O", "O", "O", "O", "O", "O", "O", "O", "Zr", "Zr", "Zr", "Hf", "Hf", "Hf", "Hf", "Hf", "Hf", "Hf", "Hf", "Hf", "Hf", "Pb", "Pb", "Pb", "Pb", "Pb", "Pb", "Pb", "Pb", "Pb", "Pb", "Pb", "Pb", "Pb"], "cell": [[5.697, 0.0, 0.0], [0.0, 5.697, 0.0], [-0.220448, -0.241486, 50.320349]], "positions": [[0.89804, 1.48767, 50.312342], [1.079756, 1.696558, 8.352619], [1.042616, 1.659605, 16.708379], [3.943952, 1.097445, 8.544723], [3.906049, 1.059711, 16.897958], [1.488025, 4.316839, 50.126028], [1.679457, 4.527566, 8.164627], [1.642554, 4.490718, 16.522214], [4.543654, 3.928452, 8.35673], [4.507011, 3.890916, 16.711185], [0.158825, 5.517668, 2.081008], [0.130096, 5.476494, 10.44195], [0.088786, 5.442101, 18.796181], [2.650348, 3.023017, 2.089786], [2.611129, 2.990744, 10.445621], [2.578226, 2.949998, 18.801959], [1.662216, 1.166455, 4.172432], [1.621515, 1.13425, 12.531326], [1.584909, 1.095553, 20.887703], [4.477508, 1.644366, 3.974422], [4.436384, 1.60331, 12.328966], [4.399406, 1.566351, 20.68607], [1.182452, 4.018499, 4.372275], [1.150231, 3.985705, 12.735059], [1.111539, 3.946568, 21.087619], [3.997985, 4.495587, 4.175098], [3.9651, 4.454765, 12.532699], [3.926992, 4.41742, 20.890879], [5.496502, 0.146869, 6.265134], [5.456518, 0.112521, 14.622075], [3.008925, 2.637558, 6.261719], [2.975485, 2.598271, 14.618403], [2.936502, 2.558769, 22.978937], [0.000621, 5.7e-05, -0.007533], [5.660205, -0.035995, 8.354675], [5.622859, -0.072924, 16.709282], [2.811705, 2.812505, 8.354675], [2.774633, 2.775615, 16.710413], [5.678531, -0.017127, 4.173648], [5.641807, -0.053992, 12.532012], [5.604687, -0.092448, 20.885897], [2.829906, 2.831255, 4.174259], [2.793307, 2.794508, 12.532012], [2.755851, 2.756836, 20.890193], [2.795378, 5.639511, 2.123445], [2.755797, 5.601759, 10.484213], [2.719713, 5.565698, 18.838345], [0.049255, 2.891505, 2.06103], [0.012507, 2.855263, 10.42126], [-0.026124, 2.816237, 18.777438], [2.866667, 0.022803, 6.223339], [2.830818, -0.012743, 14.579812], [5.6115, 2.770707, 6.286302], [5.574108, 2.733753, 14.642765], [5.535224, 2.689909, 23.001088], [0.998636, 1.636372, 25.074764], [0.967973, 1.590003, 33.488486], [0.930415, 1.546212, 41.903888], [3.85208, 1.013729, 25.268064], [3.822504, 0.977251, 33.687234], [3.784102, 0.931728, 42.099616], [3.981896, 1.135883, 0.177463], [1.622422, 4.459902, 24.88969], [1.580384, 4.412161, 33.298088], [1.543827, 4.368534, 41.717791], [4.476649, 3.833869, 25.081603], [4.434916, 3.79941, 33.496836], [4.398483, 3.754534, 41.911492], [4.572945, 3.971119, -0.006406], [0.059364, 5.391871, 27.193044], [0.02904, 5.346105, 35.606167], [-0.014228, 5.306747, 44.0238], [2.552922, 2.89929, 27.178111], [2.510347, 2.862807, 35.595821], [2.478947, 2.81362, 44.011362], [1.588075, 0.997976, 29.28706], [1.552089, 0.956075, 37.701205], [1.517016, 0.909317, 46.117848], [4.41943, 1.567731, 29.092567], [4.383416, 1.52558, 37.502407], [4.349295, 1.483543, 45.928958], [1.018444, 3.861409, 29.478734], [0.982776, 3.819987, 37.896759], [0.942751, 3.772388, 46.30635], [3.849723, 4.431425, 29.284809], [3.814103, 4.389492, 37.69796], [3.775013, 4.346993, 46.11609], [5.417002, 0.079163, 22.975025], [5.37704, 0.038922, 31.379454], [5.337152, -0.000538, 39.792999], [5.309463, -0.056336, 48.215614], [2.88851, 2.528693, 31.389015], [2.855846, 2.48276, 39.803344], [2.808758, 2.445743, 48.2181], [5.584433, -0.112391, 25.080469], [5.549944, -0.153794, 33.492661], [5.512658, -0.197894, 41.908706], [2.735604, 2.737028, 25.076251], [2.701444, 2.694706, 33.492661], [2.664517, 2.650221, 41.907466], [2.848488, 2.848571, -0.004955], [5.567297, -0.133821, 29.286344], [5.531596, -0.175717, 37.699583], [5.494667, -0.220095, 46.120013], [2.719115, 2.714639, 29.285046], [2.683096, 2.672783, 37.699583], [2.645951, 2.628066, 46.115173], [2.675173, 5.520991, 27.217338], [2.638573, 5.477414, 35.632595], [2.601889, 5.43384, 44.048099], [-0.067444, 2.780554, 27.157981], [-0.100941, 2.740731, 35.571638], [-0.139639, 2.695611, 43.989185], [2.794409, -0.049612, 22.936062], [2.762567, -0.090313, 31.352604], [2.727619, -0.131848, 39.766571], [2.689643, -0.179036, 48.187021], [5.504982, 2.649384, 31.413347], [5.467133, 2.604836, 39.827528], [5.433378, 2.565712, 48.243056]]}}, "run_times": ["r²SCAN relaxation of a strained layer in the DFT code, 4 runs (20 atoms): 55 to 120 s each on 16 vCPUs (AMD EPYC, Intel Xeon).", "r²SCAN bands and permittivity of a strained layer in the DFT code, 2 runs (20 atoms): 129 to 238 s each on 16 vCPUs (AMD EPYC, Intel Xeon).", "r²SCAN, HSE06, dielectric-dependent hybrid and spin–orbit levels of a strained layer in the DFT code, 2 runs (20 atoms): 366 to 458 s each on 16 vCPUs (Intel Xeon).", "r²SCAN relaxation of the superlattice (120 atoms): 301 s on 16 vCPUs (Intel Xeon)."]}